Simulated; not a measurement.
{"formula": "Tl4CeS4", "space_group": "C2/m", "property": "Bader charges", "method": {"name": "r²SCAN+rVV10, with Bader's analysis of the density", "program": "our DFT code", "known_error": "In our tests on over 100 crystals, our DFT code's and VASP's mean charges of an element differed by 0.01 e in the median, and by about 0.3 e at most, in perchlorates, where our DFT code's match a calculation with all the electrons."}, "notes": ["A Bader charge is not an oxidation state: in a salt it's usually smaller, and in an alloy it also counts how the atoms share the space.", "Our own script averages the atoms' charges, and gives any maximum of the density on a bond between two like atoms of a non-metal or metalloid to those atoms.", "The values leave out spin–orbit coupling.", "The remaining notes are on the crystal's structure and ground state.", "r²SCAN leaves the 4f electron of trivalent Ce at the Fermi level, which can make an insulator a metal. A partly filled 4f shell has several states in r²SCAN, and a calculation can end in one that is up to 0.1 eV per atom above the lowest.", "Without spin–orbit coupling, a narrow gap in r²SCAN+rVV10 of a compound of Sb, Te, Hg or Tl can be too wide as well as too narrow.", "With spin–orbit coupling a gap in r²SCAN+rVV10 is usually too narrow, so it needn't be nearer the real one than the gap without."], "caution": "The crystal's structure or ground state is in some doubt; see the notes after the results.", "values": {"mean_charges_e": {"Tl": 0.54, "Ce": 1.95, "S": -1.03}, "mean_basin_volumes_Å3": {"Tl": 30.1, "Ce": 18.6, "S": 27.8}}, "structure": {"cell": {"a": 13.709, "b": 4.127, "c": 10.337, "beta": 121.16}, "sites": [["Tl", "4i", 0.1892, 0, 0.763], ["Tl", "4i", 0.4165, 0, 0.5996], ["Ce", "2a", 0, 0, 0], ["S", "4i", 0.1712, 0, 0.2917], ["S", "4i", 0.3948, 0, 0.058]], "relaxed_in": "r²SCAN+rVV10", "starting_structure": "a calculated one from the Alexandria database"}, "ground_state": {"method": "r²SCAN+rVV10", "program": "our DFT code", "energy_above_hull_meV_per_atom": 0, "magnetic_order": "none"}, "notes_on_the_results": {"notes": ["The remaining notes are on the crystal's structure and ground state.", "Its Ce comes out tetravalent, with no moment, which is doubtful in a compound without N, O, F or Cl: in our tests Ce was trivalent in all 30 such compounds that had a gap and a measured structure, though most of their formulas ask for that. So the real crystal, if it exists, may have moments on Ce, and then a narrower gap or none, whatever the method's usual error."]}, "run_times": {"this_property": ["Our DFT code, r²SCAN+rVV10 single point with Bader charges (9 atoms, 144 k-points): 80 s on 4 vCPUs (Intel Xeon)."]}}